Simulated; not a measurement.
{"formula": "K2HI2O6Cl", "space_group": "Pca2_1", "property": "orbital make-up of the electronic states", "method": {"name": "r²SCAN, with Löwdin's projections of the states", "program": "our DFT code", "known_error": "In our tests on 61 crystals, our DFT code and VASP agreed within 0.05 eV on a centre and 1 point on a share nine times in ten, but another choice of orbitals often changes a share by 10 to 60% of itself, and typically moves a centre by 0.1 eV, or by 0.3 for an early metal's d and 0.7 for a metal's p."}, "notes": ["Our DFT code projects the states on free atoms' orbitals, made orthogonal by Löwdin's method, and our own script averages over energy, so counts and shares are approximate.", "A shell's centre is the mean energy of the middle 80% of its filled states, over all its element's atoms, and its marks are the means around their 10% and 90% points. Its count includes its share of the bonds, so a formally empty shell has one too.", "Energies are from the valence-band top, and states are counted down to −12 eV, or −17 for K 3p. A shell may have gaps between its marks, so its centre is a mean and needn't be a level. Weight in a distant band can pull a mark far out, and the centre too.", "The shares of the highest filled and the lowest empty state are means over any states that are degenerate with them. Those within 0.3 eV can differ, since a flatter band nearby can outweigh that state.", "The rest of the states lies in shells that aren't named, such as most elements' outer s, or in no orbital, as between the atoms. Most metals' empty p shells aren't projected on, so their neighbours' counts and shares take in part of that weight.", "These states are calculated without spin–orbit coupling, which would split I 5p.", "The remaining notes are on the crystal's structure and ground state.", "The gap in r²SCAN is typically 20 to 30% too narrow, by our tests."], "caution": "Some of these results are doubtful; see the notes after them.", "values": {"filled_shells": {"K 3p": {"electrons_per_atom": 6.0, "centre_eV": -11.16, "lower_mark_eV": -11.3, "upper_mark_eV": -11.0}, "H 1s": {"electrons_per_atom": 0.3, "centre_eV": -6.89, "lower_mark_eV": -10.2, "upper_mark_eV": -3.6}, "I 5p": {"electrons_per_atom": 2.3, "centre_eV": -5.04, "lower_mark_eV": -7.9, "upper_mark_eV": -2.4}, "Cl 3p": {"electrons_per_atom": 5.7, "centre_eV": -0.97, "lower_mark_eV": -2.1, "upper_mark_eV": -0.4}, "O 2p": {"electrons_per_atom": 5.0, "centre_eV": -2.36, "lower_mark_eV": -5.9, "upper_mark_eV": -0.8}}, "shares_within_0.3_eV_of_the_valence_band_top_percent": {"O 2p": 52, "Cl 3p": 30, "I 5p": 7, "the rest": 11}, "shares_within_0.3_eV_of_the_conduction_band_bottom_percent": {"I 5p": 54, "O 2p": 30, "Cl 3p": 1, "the rest": 14}, "shares_of_the_highest_filled_state_percent": {"O 2p": 45, "Cl 3p": 32, "I 5p": 11, "the rest": 13}, "shares_of_the_lowest_empty_state_percent": {"I 5p": 55, "O 2p": 30, "the rest": 14}}, "structure": {"cell": {"a": 15.07, "b": 6.55, "c": 8.596}, "sites": [["K", "4a", 0.0169, 0.0226, 0], ["K", "4a", 0.2331, 0.5604, 0.0103], ["H", "4a", 0.1034, 0.2858, 0.7366], ["I", "4a", 0.0359, 0.4996, 0.2647], ["I", "4a", 0.2178, 0.0622, 0.2721], ["Cl", "4a", 0.1246, 0.7783, 0.7276], ["O", "4a", 0.038, 0.2623, 0.7255], ["O", "4a", 0.0559, 0.4438, 0.0632], ["O", "4a", 0.1137, 0.1876, 0.3321], ["O", "4a", 0.1299, 0.6595, 0.3057], ["O", "4a", 0.1939, 0.0139, 0.0702], ["O", "4a", 0.2135, 0.2882, 0.7545]], "relaxed_in": "r²SCAN", "starting_structure": "a calculated one from the Materials Project"}, "ground_state": {"method": "r²SCAN", "program": "our DFT code", "energy_above_hull_meV_per_atom": 0, "magnetic_order": "none"}, "notes_on_the_results": {"notes": ["What a shell has below the lowest energy that is counted, as in the 2s bands of N, O and F, is left out, so its count can be short. That limit may run through a band here, so the marks and centres of H 1s may depend on it.", "The highest energy at which K 3p holds most of the states is −10.95 eV, and the next band begins 0.10 eV above that."]}, "run_times": {"this_property": ["Our DFT code, r²SCAN single point with density of states (48 atoms, 36 k-points, 252-point k-mesh for the density of states): 3.6 min on 16 vCPUs (AMD EPYC)."]}}